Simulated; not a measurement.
{"formula": "Ba2AlSbS5", "space_group": "Pnma", "property": "Bader charges", "method": {"name": "r²SCAN+rVV10, with Bader's analysis of the density", "program": "our DFT code", "known_error": "In our tests on over 100 crystals, our DFT code's and VASP's mean charges of an element differed by 0.01 e in the median, and by about 0.3 e at most, in perchlorates, where our DFT code's match a calculation with all the electrons."}, "notes": ["Sites are numbered by element in the order of the structure's list, and are given only where an element's atoms differ by 0.05 e or more.", "A Bader charge is not an oxidation state: in a salt it's usually smaller, and in an alloy it also counts how the atoms share the space.", "Our own script averages the atoms' charges, and gives any maximum of the density on a bond between two like atoms of a non-metal or metalloid to those atoms.", "The values leave out spin–orbit coupling.", "The remaining notes are on the crystal's structure and ground state.", "The gap in r²SCAN+rVV10 is typically 20 to 30% too narrow, by our tests."], "structure": {"cell": {"a": 12.155, "b": 8.886, "c": 8.959}, "sites": [["Ba", "8d", 0.1769, 0.0072, 0.12], ["Al", "4c", 0.4058, 0.25, 0.3255], ["Sb", "4c", 0.4772, 0.25, 0.975], ["S", "4c", 0.0063, 0.25, 0.9714], ["S", "4c", 0.228, 0.25, 0.3805], ["S", "4c", 0.2892, 0.25, 0.8805], ["S", "8d", 0.0545, 0.5525, 0.6744]], "relaxed_in": "r²SCAN+rVV10", "starting_structure": "a calculated one from the Open Quantum Materials Database"}, "values": {"mean_charges_e": {"Ba": 1.52, "Al": 2.33, "Sb": 1.29, "S": -1.33}, "charges_of_unlike_sites_e": {"S1": -1.5, "S2": -1.5, "S3": -1.13, "S4": -1.26}, "mean_basin_volumes_Å3": {"Ba": 26.9, "Al": 4.8, "Sb": 23.0, "S": 32.1}}, "ground_state": {"method": "r²SCAN+rVV10", "program": "our DFT code", "energy_above_hull_meV_per_atom": 0, "magnetic_order": "none"}, "run_times": {"this_property": ["Our DFT code, r²SCAN+rVV10 single point with Bader charges (36 atoms, 36 k-points): 35 s on 16 vCPUs (AMD EPYC)."]}}